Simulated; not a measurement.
{"formula": "Ta4Cu3", "space_group": "P6/mmm", "property": "orbital make-up of the electronic states", "method": {"name": "r²SCAN, with Löwdin's projections of the states", "program": "our DFT code", "known_error": "In our tests on 61 crystals, our DFT code and VASP agreed within 0.05 eV on a centre and 1 point on a share nine times in ten, but another choice of orbitals often changes a share by 10 to 60% of itself, and typically moves a centre by 0.1 eV, or by 0.3 for an early metal's d and 0.7 for a metal's p."}, "notes": ["Our DFT code projects the states on free atoms' orbitals, made orthogonal by Löwdin's method, and our own script averages over energy, so counts and shares are approximate.", "A shell's centre is the mean energy of the middle 80% of its filled states, over all its element's atoms, and its marks are the means around their 10% and 90% points. Its count includes its share of the bonds, so a formally empty shell has one too.", "Energies are from the Fermi level, and states are counted down to −12 eV, or −17 for Ta 5d. A shell may have gaps between its marks, so its centre is a mean and needn't be a level. Weight in a distant band can pull a mark far out, and the centre too.", "Densities of states are of both spins, and are converged to about 5%, except beside narrow peaks and in dips. Those at the Fermi level are averaged over about 0.1 eV, so beside a steep edge they take in its tail.", "The rest of the states lies in shells that aren't named, such as most elements' outer s, or in no orbital, as between the atoms. Most metals' empty p shells aren't projected on, so their neighbours' counts and shares take in part of that weight.", "These states are calculated without spin–orbit coupling, which would split Ta 5d."], "values": {"filled_shells": {"Ta 5d": {"electrons_per_atom": 4.1, "centre_eV": -2.19, "lower_mark_eV": -4.8, "upper_mark_eV": -0.4}, "Cu 3d": {"electrons_per_atom": 9.6, "centre_eV": -3.41, "lower_mark_eV": -4.6, "upper_mark_eV": -2.1}}, "states_at_the_fermi_level_per_eV_per_atom": 0.68, "mean_states_per_eV_per_atom_in_ranges_from_the_fermi_level": {"−1.5 to 0 eV": 0.85, "−0.3 to 0 eV": 0.83, "0 to 0.3 eV": 0.64, "0 to 1.5 eV": 0.57}, "shares_at_the_fermi_level_percent": {"Ta 5d": 71, "Cu 3d": 12, "the rest": 17}, "states_at_the_fermi_level_per_eV_per_atom_of_its_element": {"Ta 5d": 0.84, "Cu 3d": 0.19}}, "structure": {"cell": {"a": 4.926, "c": 5.043}, "sites": [["Ta", "2c", "1/3", "2/3", 0], ["Ta", "2e", 0, 0, 0.2425], ["Cu", "3g", 0.5, 0, 0.5]], "relaxed_in": "r²SCAN", "starting_structure": "a calculated one from the Alexandria database"}, "ground_state": {"method": "r²SCAN", "program": "our DFT code", "energy_above_hull_meV_per_atom": 25, "magnetic_order": "none"}, "notes_on_the_results": {"notes": ["Within 1.5 eV of the Fermi level the density of states, per eV and atom and averaged over about 0.1 eV, is highest (1.14) at −0.65 eV. Within 1.5 eV of the Fermi level it is lowest (0.41) at +1.40 eV."]}, "run_times": {"this_property": ["Our DFT code, r²SCAN single point with density of states (7 atoms, 448 k-points, 3,328-point k-mesh for the density of states): 25 s on 4 vCPUs (AMD EPYC)."]}}